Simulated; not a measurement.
{"formula": "Ba2MgS3", "space_group": "Pnma", "property": "effective masses", "method": {"name": "r²SCAN+rVV10 without spin–orbit coupling or phonons, as the bare bands' conductivity masses, averaged over each edge's carriers at 300 K", "program": "The DFT code and BoltzTraP2 26.3.1", "known_error": "In our tests against HSE06 with spin–orbit coupling, r²SCAN's mean masses were 8% off for the electrons of 12 semiconductors and 13% off for the holes of nine, which were mostly too light."}, "notes": ["A carrier's mass is the harmonic mean over directions.", "The distance to the next band is the least at one k-point, among the states within 0.1 eV of the edge.", "The remaining notes are on the crystal's structure and ground state.", "The gap in r²SCAN+rVV10 is typically 20 to 30% too narrow, by our tests."], "caution": "The crystal's structure or ground state is in some doubt; see the notes after the results.", "values": {"electron_mass_mₑ": 0.58, "electron_masses_by_direction_mₑ": {"along b": 0.37, "along a": 0.77, "along c": 0.86}, "electron_density_of_states_mass_mₑ": 0.62, "effective_density_of_conduction_states_at_300_K_per_cm3": 1.2e+19, "conduction_bottom_at": "Γ", "distance_to_the_next_conduction_band_eV": 0.37, "hole_mass_mₑ": 2.2, "hole_masses_by_direction_mₑ": {"along c": 1.7, "along a": 1.9, "along b": 4.8}, "hole_density_of_states_mass_mₑ": 3.1, "effective_density_of_valence_states_at_300_K_per_cm3": 1.4e+20, "valence_top_at": "Γ", "distance_to_the_next_valence_band_eV": 0.0}, "structure": {"cell": {"a": 12.123, "b": 4.272, "c": 12.76}, "sites": [["Ba", "4c", 0.0104, 0.25, 0.1707], ["Ba", "4c", 0.1695, 0.25, 0.5146], ["Mg", "4c", 0.2532, 0.25, 0.7972], ["S", "4c", 0.1353, 0.25, 0.9476], ["S", "4c", 0.2771, 0.25, 0.2026], ["S", "4c", 0.4429, 0.25, 0.8576]], "relaxed_in": "r²SCAN+rVV10", "starting_structure": "a guess, made by putting other elements into another crystal's structure, and relaxing or resizing it with learned potentials"}, "ground_state": {"method": "r²SCAN+rVV10", "program": "dft", "energy_above_hull_meV_per_atom": 13, "magnetic_order": "none"}, "notes_on_the_results": {"notes": ["The remaining notes are on the crystal's structure and ground state.", "Another structure of this formula, one from OQMD in space group Pnma too but with its atoms arranged differently, lies 13 meV per atom below the crystal."]}, "run_times": {"this_property": ["r²SCAN+rVV10 single point with band energies, 6 runs (24 atoms, 20 k-points): from 14 s (bands at 24 k-points) to 48 s (bands at 320 k-points) on 16 vCPUs (AMD EPYC), summing to 3.5 min.", "BoltzTraP2, band interpolation and Boltzmann transport (24 atoms, 12 bands, 472 irreducible k-points): 14 s on 4 vCPUs (AMD EPYC).", "Together these used 57 vCPU-minutes."]}}